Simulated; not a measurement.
{"formula": "MgMnB4", "space_group": "Pbam", "property": "magnetocrystalline anisotropy and orbital moments", "method": {"name": "r²SCAN with spin–orbit coupling, in the projected form, by second variation, summed by tetrahedra, without the spins' canting", "program": "dft", "known_error": "On 20 ferromagnetic metals in our tests, given their measured structures and orders, it had the measured easy direction for 16 and the anisotropy constant within a factor of two for 10, but another order can reverse its sign. r²SCAN has no unique form for spins that can tilt. On 60 random magnets with small cells, in the DFT code but with smearing, older PAW data and coarser k-meshes, the spin–orbit part in its multicollinear form, which we trust less, differed from the projected form's by a median of 21%, and had the other sign for 6."}, "notes": ["In the calculated order, spins are opposed in all of the Mn–Mn pairs at 2.47 Å and in none at 3.20 Å. The real crystal's pattern can be another.", "The anisotropy is for 0 K, and includes the dipolar energy. We haven't tested the orbital moments against measurements.", "The remaining notes are on the crystal's structure and ground state.", "r²SCAN can give a metal moments that are too large, or that the real one lacks, and can choose the wrong order."], "structure": {"cell": {"a": 5.82, "b": 11.186, "c": 3.203}, "sites": [["Mg", "4g", 0.1241, 0.1513, 0], ["Mn", "4g", 0.133, 0.4138, 0], ["B", "4h", 0.021, 0.6946, 0.5], ["B", "4h", 0.1156, 0.5493, 0.5], ["B", "4h", 0.1338, 0.9697, 0.5], ["B", "4h", 0.21, 0.8147, 0.5]], "relaxed_in": "r²SCAN", "starting_structure": "a calculated one from the Open Quantum Materials Database"}, "values": {"anisotropy_constant_MJ_per_m3": 0.038, "anisotropy_energy_meV_per_magnetic_atom": 0.012, "easy_axis": "a", "hard_axis": "c", "direction_is_clear_of_the_k_point_error": false, "orbital_moments_μB": {"spins along a": {"Mn": -0.005}, "spins along b": {"Mn": -0.005}}}, "ground_state": {"method": "r²SCAN", "program": "dft", "energy_above_hull_meV_per_atom": 0, "magnetic_order": "antiferromagnetic"}, "notes_on_the_results": {"notes": ["Spin–orbit coupling is added to the collinear state by second variation. In r²SCAN the spin moments within atomic spheres are Mn ±1.70 μB.", "The easiest direction comes out as a. Spins along b cost 0.0123 meV per magnetic atom more, and along c, the hardest, 0.0201. The barrier between the first two is K = 0.0379 MJ/m³, to within about 0.0319 from the k-points and how they are summed. K is too near its error, so which direction is easier isn't settled.", "In meV per magnetic atom, the energy along b less that along a is made of +0.0070 from spin–orbit coupling in second variation with smearing, +0.0015 from removing the smearing and +0.0038 from the dipolar fields between the atoms (without a sample's shape). Half the change in each element's spin–orbit energy is Mg +0.0000, Mn +0.0068, B +0.0000. That splits what two elements cause together equally between them, and would add up to the first part if second order were exact.", "Orbital moments are means over a site's atoms, projected on orthogonalised (Löwdin) atomic orbitals, in second variation, and positive where parallel to the atom's spin.", "The dipolar part is summed over the spin density of the run without spin–orbit coupling. It leaves out each atom's field on itself, taking an atom to be all the points that lie nearest to it.", "In its projected form, r²SCAN sees the spin density only along the direction that is being tested, so a tilt of the spins away from that direction has no exchange field. Symmetry lets the spins cant when they lie along some of these directions. The projected form leaves out the energy of that canting, which can exceed the whole anisotropy, and reverse its sign.", "The finest k-mesh has 1,728 points. The directions' energies are summed on it by tetrahedra, which have no smearing but converge more slowly with the k-mesh. The density, the spin and orbital moments and the elements' shares have a Gaussian smearing of 0.1 eV. The PAW data and the cutoff, of 528 eV, are the defaults of the DFT code."]}, "run_times": {"this_property": ["r²SCAN single point (24 atoms, 216 k-points, spin-polarised): 77 s on 4 vCPUs (Intel Xeon).", "NumPy and SciPy, dipolar sum over the spin density: 18 s on 4 vCPUs (Intel Xeon).", "r²SCAN single point with force-theorem magnetic anisotropy, continued from the converged state (24 atoms, 216 k-points, 1,728-point k-mesh for the non-self-consistent bands, spin-polarised): 13 min on 4 vCPUs (Intel Xeon).", "Together these used 60 vCPU-minutes."]}}